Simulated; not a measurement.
{"formula": "C32H26O8", "space_group": "P-1", "property": "spin–orbit splittings at the band edges", "method": {"name": "r²SCAN with spin–orbit coupling", "program": "dft", "known_error": "In our tests on 11 semiconductors with no atom heavier than tellurium, r²SCAN's split-off energies were typically 5% under the measured ones (in Carrier and Wei, arXiv:cond-mat/0403409), while its gaps are usually too narrow, and its spin splittings have had only one test against measurement (Sakano et al., arXiv:1205.3005)."}, "notes": ["The bands, and so the gap, were made self-consistent with spin–orbit coupling, with no atom moved.", "The crystal has an inversion, which with time reversal keeps every level twofold, so no band's spins are split.", "Coordinates of k are in the reciprocal axes of the conventional cell."], "caution": "The crystal's structure or ground state is in some doubt; see the notes after the results.", "values": {"r²SCAN_gap_without_the_coupling_eV": 1.84, "r²SCAN_gap_with_the_coupling_eV": 1.85, "valence_top_at": "zone-boundary point k = (0, 0, 0.5)", "conduction_bottom_at": "near k = (0.5, 0.5, 0.33)", "valence_spin_splitting_meV": 0, "valence_spin_splitting_coefficient_α_eV_Å": 0, "conduction_spin_splitting_meV": 0, "conduction_spin_splitting_coefficient_α_eV_Å": 0}, "structure": {"cell": {"a": 6.089, "b": 9.508, "c": 11.159, "alpha": 68.54, "beta": 80.27, "gamma": 85.92}, "sites": [["C", "2i", 0.0396, 0.0689, 0.1143], ["C", "2i", 0.0552, 0.7664, 0.6334], ["C", "2i", 0.0668, 0.2254, 0.7148], ["C", "2i", 0.0884, 0.2169, 0.0256], ["C", "2i", 0.0759, 0.6742, 0.9991], ["C", "2i", 0.1537, 0.8097, 0.2214], ["C", "2i", 0.1831, 0.9677, 0.8197], ["C", "2i", 0.2045, 0.9535, 0.1379], ["C", "2i", 0.2367, 0.86, 0.5326], ["C", "2i", 0.2328, 0.1178, 0.7336], ["C", "2i", 0.2357, 0.3859, 0.364], ["C", "2i", 0.2944, 0.7089, 0.9323], ["C", "2i", 0.3008, 0.4271, 0.568], ["C", "2i", 0.3469, 0.8516, 0.8439], ["C", "2i", 0.3624, 0.4464, 0.4361], ["C", "2i", 0.4367, 0.4779, 0.6326], ["H", "2i", 0.0604, 0.1672, 0.3219], ["H", "2i", 0.0389, 0.5625, 0.071], ["H", "2i", 0.1193, 0.674, 0.7113], ["H", "2i", 0.1671, 0.9478, 0.4537], ["H", "2i", 0.2569, 0.2422, 0.974], ["H", "2i", 0.2785, 0.7206, 0.2373], ["H", "2i", 0.3336, 0.9133, 0.5778], ["H", "2i", 0.3472, 0.789, 0.4907], ["H", "2i", 0.3732, 0.9803, 0.0873], ["H", "2i", 0.4024, 0.1462, 0.6849], ["H", "2i", 0.4241, 0.6227, 0.951], ["H", "2i", 0.4831, 0.4998, 0.7863], ["H", "2i", 0.516, 0.8767, 0.7928], ["O", "2i", 0.0681, 0.2979, 0.4351], ["O", "2i", 0.0954, 0.3742, 0.6343], ["O", "2i", 0.2888, 0.4116, 0.2465], ["O", "2i", 0.3664, 0.4548, 0.7587]], "relaxed_in": "r²SCAN+rVV10", "starting_structure": "a measured one from the Crystallography Open Database"}, "ground_state": {"method": "r²SCAN+rVV10", "program": "dft", "energy_above_hull_meV_per_atom": 207, "magnetic_order": "none"}, "notes_on_the_results": {"notes": ["Without the coupling, neither edge is a threefold level that lies clear of the other bands, so no split-off energy is given.", "The remaining notes are on the crystal's structure and ground state.", "In our tests on crystals of molecules, so narrow a gap in r²SCAN+rVV10 was typically 25 to 40% narrower than HSE06's, which may itself be too narrow."]}, "run_times": {"this_property": ["r²SCAN single point, 2 runs (66 atoms): 13 s (16 k-points) and 24 s (72 k-points) on 16 vCPUs (Intel Xeon).", "r²SCAN single point with band energies, 2 runs (66 atoms, 16 k-points): 33 s (bands at 51 k-points) and 49 s (bands at 82 k-points) on 16 vCPUs (Intel Xeon).", "r²SCAN+SOC single point with band energies (66 atoms, 16 k-points, with a search for the band edges over many further k-points): 45 s on 16 vCPUs (Intel Xeon).", "Together these used 44 vCPU-minutes."]}}